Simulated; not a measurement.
{"formula": "Li3CuHf2Se6", "space_group": "C2/m", "property": "refractive index and optical absorption", "method": {"name": "r²SCAN by independent particles, moved to HSE06's gap, without excitons, local fields, phonons or spin–orbit coupling", "program": "dft", "known_error": "In our tests on 54 crystals with direct gaps over 1.2 eV, it missed the refractive index measured below the gap by 3% on average, while Abbe numbers were about a quarter too high, and absorption near the edge was often only half the measured."}, "notes": ["The onsets share the error of HSE06's gap. In our tests on nine compounds of Cu with an early transition metal, HSE06 was usually too wide, by 0.3 eV on average, and in two such oxides of Ag it was within 0.25.", "Coordinates of k are in the reciprocal axes of the conventional cell.", "The remaining notes are on the crystal's structure and ground state.", "r²SCAN puts Cu's and Ag's filled d levels too high, so such a compound's gap is typically 0.6 to 1.1 eV too narrow, and can close."], "structure": {"cell": {"a": 6.618, "b": 11.451, "c": 6.754, "beta": 109.15}, "sites": [["Li", "2a", 0, 0, 0], ["Li", "4g", 0, 0.3315, 0], ["Cu", "2d", 0, 0.5, 0.5], ["Hf", "4h", 0, 0.1667, 0.5], ["Se", "4i", 0.2406, 0, 0.7421], ["Se", "8j", 0.2493, 0.3308, 0.7392]], "relaxed_in": "r²SCAN", "starting_structure": "a calculated one from the Alexandria database"}, "values": {"refractive_index_at_long_wavelengths": 2.86, "electronic_permittivity": 8.18, "refractive_index_at_589_nm": 3.91, "refractive_index_at_589_nm_by_polarisation": {"perpendicular to the ab plane": 2.95, "along a": 4.19, "along b": 4.45}, "birefringence_at_long_wavelengths": 0.333, "birefringence_at_589_nm": 1.499, "abbe_number": null, "onset_of_direct_absorption_at_1_per_μm_eV": 1.84, "onset_above_band_gap_eV": 0.5, "onset_of_direct_absorption_at_10_per_μm_eV": 2.09, "direct_absorption_at_589_nm_per_μm": 14, "efficiency_of_an_ideal_solar_cell_0.5_μm_thick_by_direct_absorption_percent": 18.6}, "ground_state": {"method": "r²SCAN", "program": "dft", "energy_above_hull_meV_per_atom": 59, "magnetic_order": "none"}, "notes_on_the_results": {"notes": ["Every transition is moved up by 0.65 eV, which makes the least direct gap 1.33 eV, as in HSE06. That is also its band gap.", "The transition across r²SCAN's least direct gap, at the zone-boundary point k = (0, 1, 0), is forbidden or nearly so: its Kane energy 2|p|²/m is under 0.01 eV. The first transition at that point whose mean Kane energy is 1 eV or more lies 2.49 eV higher.", "Direct absorption that is under 1 per μm, but can still matter in a thick piece, begins at the least direct gap of 1.33 eV.", "The polarisations' onsets lie close together: their spread, from where one reaches 1 per μm to where all do, is 0.04 eV.", "Up to 8 eV, the mean ε₂, smoothed by 0.1 eV, has peaks of 6.3 at 2.3 eV, 7.2 at 3.2 eV, 9.4 at 3.9 eV and 9.8 at 6.5 eV.", "Light of 589 nm lies above the direct gap, so the index there is the real part of a complex one, which we haven't tested and which can change fast with the wavelength. The mean index doesn't rise from 656 nm to 486, where it is 3.43 and 2.64, so it has no Abbe number.", "Sunlight (AM1.5G) offers 35.2 mA/cm² above the band gap of 1.33 eV, of which a film 500 nm thick on a mirror, with no reflection at its front, absorbs 19.8. With only the radiative loss of a perfect absorber with that gap, a film's efficiency would be 18.6%."]}, "run_times": {"this_property": ["HSE06 single point with band energies (12 atoms, 4×4×4 k-mesh, bands at 3 k-points): 50 s on 16 vCPUs (Intel Xeon).", "r²SCAN single point with independent-particle optics (12 atoms, 135 k-points, 145 bands, k·p interpolation between the k-points): 3.5 min on 4 vCPUs (Intel Xeon).", "r²SCAN single point with independent-particle optics (12 atoms, 135 k-points, 1 k-point for the optics, 28 empty bands): 69 s on 4 vCPUs (Intel Xeon).", "Together these used 32 vCPU-minutes."]}}